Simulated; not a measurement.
{"formula": "Hf", "space_group": "P6_3/mmc", "property": "the elastic constants, and the bulk, shear and Young's moduli", "method": {"name": "small strains, starting from the crystal as relaxed in optB86b-vdW", "program": "VASP 6.6.1", "run_in": "optB86b-vdW", "as_run": ["VASP strained the relaxed crystal, in optB86b-vdW."], "in_general": "The cell is strained slightly along each independent direction, its atoms are relaxed, and the elastic constants are read from the stresses, in the ground state's own method and magnetic order. The moduli are Hill's means for a dense polycrystal at 0 K. They say how a perfect crystal gives at first, and nothing of when it yields or breaks. Our DFT code, VASP or ABINIT gives the forces and stresses, and our own scripts fit the constants to them. Outside our DFT code they also relax the atoms, and they correct VASP's stress for its cutoff."}, "notes": ["VASP strained the relaxed crystal, in optB86b-vdW."], "values": {"bulk_modulus_in_GPa": 114, "shear_modulus_in_GPa": 56, "Young's_modulus_in_GPa": 144}, "structure": {"cell": {"a": 3.171, "c": 5.017}, "sites": [["Hf", "2c", "1/3", "2/3", 0.25]], "relaxed_in": "optB86b-vdW", "starting_structure": "a measured one from the Crystallography Open Database"}, "notes_on_the_results": {"notes": ["Elastic constants in GPa (atoms relaxed under strains of about 2%, x along a and y in the plane of a and b): C₁₁ = 189, C₁₂ = 74.7, C₁₃ = 74.2, C₃₃ = 204, C₄₄ = 51.3.", "A polycrystal, by Hill's mean: bulk modulus 114 GPa, shear modulus 55.7 GPa, Young's modulus 144 GPa, Poisson's ratio 0.29."]}, "run_times": {"this_calculation": ["The learned potential PET-OMat, finite-difference Hessian to precondition DFT's relaxation, 4 runs (2 atoms): 1 to 10 s each on 4 vCPUs (AMD EPYC), summing to 22 s.", "VASP, optB86b-vdW relaxation in a fixed cell for the elastic constants, 4 runs (2 atoms, 10,816 k-points): from 58 s (1 step) to 11 min (3 steps) on 16 vCPUs, summing to 20 min.", "Together these used 5.2 vCPU-hours."]}}